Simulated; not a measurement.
{"material": "bilayer CoC₂N₂S₂", "family": "bilayers of layered halides, oxides and other crystals", "design": {"layer": "CoC2N2S2"}, "joint": "bilayer CoC₂N₂S₂", "method": "Two layers in vacuum, at 0 K, with their atoms and lattice relaxed in r²SCAN+rVV10 (PAW, 500 eV, and 700 eV for the lattice). They are also pressed up to 1.2 Å closer and relaxed again, and the lower minimum is kept. Stiffnesses are those between the layers' centres of mass, with each plane of atoms free to move as a whole, and that for shear is the mean of two directions. The parted layers keep the joint's lattice. Where a crystal has two unlike gaps that alternate, only one is calculated. Band gaps are found on a k-mesh, where any spin–orbit shift is r²SCAN's, and any shift to HSE06 is interpolated from a mesh that may be coarser. Energies and forces have no spin–orbit coupling or dipole correction. No other stacking, magnetic order or charge-density wave is sought.", "check_against_measurements": {"summary": "The gap was compared with those of 43 bulk crystals (Crystallography Open Database), 36 of them with halogens outermost. On the 40 that gave a value it was 0.02 Å too wide on average, and 0.11 Å off in a change between two of them, against 1.0 Å for predicting none. Only three had gaps under 2 Å, which came out about 0.16 Å too narrow, and without them the error is 0.09 Å against 0.46. All but one had at most 8 atoms in a layer's cell, as only half of the list does. The comparison leaves out hydroxides, which are unchecked, and five layers with pnictogens outermost that had been compared earlier, one of which was 1.1 Å wider than its bulk crystal. The stiffnesses were compared with 13 crystals' each, nearly all from a bulk crystal's elastic constants or vibrations, which needn't be a bilayer's. A change in the shear stiffness was off by a factor of 2.3, against 2.7 for predicting none, and one in the normal stiffness by a factor of 2.6, which is no better than predicting none. Without that same pnictogen the factors are 1.5 and 1.9. The work of separation is unchecked.", "properties": {"gap between the layers": {"bar": "met", "least_change_taken_as_resolved": "0.35 Å"}}, "failed": {"normal stiffness": "an error in a change of 0.96 in the logarithm, against a bar of 0.25 and 0.88 for predicting no change"}}, "start": "The layers began as they lie in a measured crystal, of space group 12 (the Crystallography Open Database's entry 4330304; Shurdha et al., Inorganic Chemistry, 2012). Their gap began at 2.75 Å. Once relaxed, they were pressed 1.2 Å closer and relaxed again, which led to the same energy, within 0.002 J/m².", "spins": "The spins began parallel. In one layer as it began, they lower the cell's energy by 1.10 eV. The cell's moment is 6.00 μB.", "k_mesh": [16, 10], "values": {"normal_stiffness_GPa_per_nm": 47.1, "breathing_mode_per_cm": 41.9, "breathing_mode_share_of_rigid_motion": 0.99, "shear_stiffness_GPa_per_nm": 12.1, "shear_modes_per_cm": [14.8, 26.1], "gap_between_outermost_nuclei_angstrom": 2.725, "nearest_atoms": "S–C", "nearest_distance_angstrom": 3.58, "work_of_separation_J_per_m2": 0.222, "rigid_pull_angstrom_and_J_per_m2": [[-0.36, 0.0507], [-0.18, 0.0104], [0.0, 0.0], [0.18, 0.007], [0.36, 0.0231], [0.54, 0.0431], [0.72, 0.064], [0.9, 0.0839], [1.08, 0.102]], "one_layer_as_it_lies_in_the_joint": {"method": "r²SCAN+rVV10, as HSE06 gave no result, without spin–orbit coupling", "band_gap_eV": 0.86}, "bilayer": {"method": "r²SCAN+rVV10, as HSE06 gave no result, without spin–orbit coupling", "band_gap_eV": 0.83}}, "structure_before_relaxing": {"lattice_angstrom": [[3.725, 0.0, 0.0], [-1.8625, 5.298, 0.0], [0.0, 0.0, 25.92]], "symbols": ["Co", "S", "S", "N", "N", "C", "C", "Co", "S", "S", "N", "N", "C", "C"], "positions_angstrom": [[0.0, 0.0, 9.994], [0.0, 4.494, 11.585], [1.862, 0.804, 8.404], [0.0, 1.755, 11.02], [1.862, 3.543, 8.969], [0.0, 2.865, 11.291], [1.862, 2.433, 8.698], [0.0, 1.685, 15.926], [1.862, 0.881, 17.516], [1.862, 2.489, 14.335], [0.0, 3.44, 16.951], [1.862, 5.228, 14.9], [0.0, 4.55, 17.222], [1.862, 4.118, 14.629]], "layer": [0, 0, 0, 0, 0, 0, 0, 1, 1, 1, 1, 1, 1, 1]}, "structure": {"lattice_angstrom": [[3.6723, 0.0, 0.0], [-1.8362, 5.2692, 0.0], [0.0, 0.0, 25.92]], "symbols": ["Co", "S", "S", "N", "N", "C", "C", "Co", "S", "S", "N", "N", "C", "C"], "positions_angstrom": [[0.0, 0.046, 10.037], [0.0, 4.504, 11.598], [1.836, 0.857, 8.473], [0.0, 1.757, 11.022], [1.836, 3.604, 9.048], [0.0, 2.893, 11.286], [1.836, 2.467, 8.785], [0.0, 1.63, 15.883], [1.836, 0.819, 17.447], [1.836, 2.441, 14.322], [0.0, 3.341, 16.872], [1.836, 5.188, 14.898], [0.0, 4.478, 17.135], [1.836, 4.052, 14.634]], "layer": [0, 0, 0, 0, 0, 0, 0, 1, 1, 1, 1, 1, 1, 1]}, "run_times": ["r²SCAN+rVV10 single points, 2 runs (7 atoms): 11 to 25 s each on 16 vCPUs (AMD EPYC, Intel Xeon).", "r²SCAN+rVV10 relaxation of the lattice in the DFT code, 2 runs (14 atoms): 539 to 864 s each on 16 vCPUs (AMD EPYC).", "r²SCAN+rVV10 relaxation, 3 runs (7 to 14 atoms): 37 to 187 s each on 16 vCPUs (AMD EPYC, Intel Xeon).", "r²SCAN+rVV10 single points, 89 runs (14 atoms): 31 to 189 s each on 16 vCPUs (AMD EPYC, Intel Xeon).", "r²SCAN+rVV10 band edges, 4 runs (7 to 14 atoms): 19 to 96 s each on 16 vCPUs (AMD EPYC).", "r²SCAN+rVV10 band edges, with no result, 2 runs: 63 to 210 s each on 16 vCPUs (AMD EPYC)."]}